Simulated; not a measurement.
{"material": "amorphous SiO₂/largely crystalline HfO₂ with an oxide layer of 75% P and 25% Ga", "family": "dipole layers between amorphous silica and largely crystalline hafnia", "design": {"dopant": "P", "codopant": "Ga", "share": 25}, "added_cations_1e14_per_cm2": {"Ga": 1.81, "P": 5.44}, "method": "Learned potentials made this structure. NEP89 quenched the two films, and PET-MAD relaxed them, and then, with every mass set to 25 u, melted the middle of the stack at 5000 K, held it at 3200 K for 4.5 ps, cooled it to 1400 K in 9 ps and then to 100 K, and relaxed it. r²SCAN at 500 eV (PAW, Γ point, dipole correction) then relaxed it for up to 12 steps, towards 0.12 eV/Å. Atoms tagged 0 stayed where the potentials put them, and those tagged 2 moved as one body. The undoped stacks' and crystalline oxides' values were calculated beforehand in the DFT code, with the same PAW files. A threshold shift is the vacuum step of a blank, which is the same stack with a layer of HfO₂, less this stack's. In trials with P alone, no chain of bonds joined the silica to the hafnia in 3 of 16 cells. The shift of such a cell is that of two separate faces with the oxide between them, and not of a bonded gate stack.", "check_against_measurements": "This method missed its check: for six elements, differences between mean shifts were 0.32 V off, where 0.25 was allowed and predicting no change gives 0.44. That supports a large change's direction, and not its size. The other quantities are unchecked. No measured shift was compared for Ga. No measured shift was compared for P.", "limits": "There is no silicon channel, gate metal or fixed charge, and the layer was put at the interface by hand. The potentials have no explicit long-range electrostatics. PET-MAD's energies favour large dipoles more than r²SCAN's do, so it probably exaggerates differences between layers. The slab's free faces can set its gap. The melt's height is fixed by an assumed volume for each oxide, which the added thickness mostly repeats.", "note": "This is one small glass. Its step scatters from glass to glass by 0.6 to 1.2 V, depending on the layer, so only the mean of many is a prediction. A state's shares are as the DFT code divides it among the atoms, and another division would give other shares.", "zero_of_the_shifts": "The blank only adds HfO₂ to HfO₂, which should shift nothing, yet its vacuum step lies 0.26 ± 0.05 V from that of the stack with no layer, for an unknown cause. So the zero of these shifts is unsure by about that much, and those from the blank were mostly more negative than the measured ones.", "threshold_shift_of_all_cells_V": {"mean": -0.287, "standard_error": 0.1, "cells": 124, "mean_from_the_stack_with_no_layer": -0.021}, "r2SCAN": {"vacuum_step_hafnia_less_silica_eV": -1.167, "slab_gap_eV": 4.288, "highest_filled_state_shares": {"Si": 0.0, "O": 0.96, "Hf": 0.04, "P": 0.0, "Ga": 0.0}, "lowest_empty_state_shares": {"Si": 0.0, "O": 0.38, "Hf": 0.6, "P": 0.01, "Ga": 0.0}, "threshold_shift_V": -1.138, "largest_force_left_eV_per_angstrom": 0.096, "dopants": {"Ga": {"effective_coordination_number": 4.37, "oxygen_bond_angstrom": 1.872, "share_of_its_oxygens_on_Si": 0.22, "share_of_its_oxygens_on_Hf": 0.44}, "P": {"effective_coordination_number": 3.95, "oxygen_bond_angstrom": 1.534, "share_of_its_oxygens_on_Si": 0.22, "share_of_its_oxygens_on_Hf": 0.57}}, "Si_O_Si_bridges": 43, "oxygens_on_one_Si": 10, "O_O_bonds": 0}, "structure_from_the_learned_potentials": {"cell_angstrom": [10.5, 10.5, 30.0], "elements": "Si O Si Si Si O O Si O O Si O O O O O Si O Si O O O O Si O Si Si O O O O Si O O O Si Si Si O O O Si Si Si Si O Si O O O O O O Si O O Si O O O O O O O O O Si O O Si O O Hf Hf O O O O Hf O Hf O O O O O O O Hf O O O O Hf Hf O O O Hf Hf O O Hf Hf O O O Hf O O O O O O O Hf Hf O Hf O O O O O O O O Hf O Hf O Hf Hf O O Hf O Hf O Hf O Hf Hf O O O P P O O O O O Ga P O O P O Ga O O O P P O O O O O", "tags": "00010100000110000111010101100011010000111011011010101100001101001110101121222121112211121121222212212221221122112221221111221112121121122122111111111111111111111111111111", "positions_angstrom": [[4.517, 4.554, 6.241], [3.075, 4.313, 6.935], [4.161, 9.939, 6.258], [7.646, 7.996, 12.265], [8.043, 7.101, 6.324], [4.415, 0.739, 10.227], [4.951, 3.144, 5.585], [3.866, 0.668, 8.739], [1.1, 3.578, 8.601], [8.564, 9.489, 8.69], [5.426, 1.963, 6.602], [9.081, 0.627, 10.798], [8.211, 2.44, 12.565], [9.339, 2.092, 8.33], [1.422, 2.11, 6.494], [8.844, 5.83, 5.727], [1.598, 0.598, 7.075], [8.263, 6.157, 16.719], [3.841, 1.071, 11.692], [7.724, 8.801, 10.87], [9.036, 8.365, 6.386], [4.15, 3.975, 14.251], [6.899, 2.22, 7.167], [0.076, 8.273, 12.286], [2.257, 0.732, 8.553], [5.414, 6.465, 11.306], [8.972, 9.588, 10.247], [7.51, 6.721, 7.822], [4.508, 1.939, 7.956], [8.569, 0.456, 6.433], [3.873, 2.654, 12.013], [1.286, 0.55, 12.897], [5.689, 4.797, 7.348], [2.137, 6.194, 14.902], [2.621, 10.382, 6.039], [6.006, 6.187, 8.12], [9.541, 4.578, 6.443], [8.461, 1.982, 6.948], [6.704, 8.964, 13.145], [5.643, 6.219, 9.71], [10.311, 8.759, 10.732], [9.264, 9.726, 7.222], [3.675, 4.12, 12.733], [3.012, 4.298, 18.485], [1.624, 3.633, 7.048], [9.778, 3.226, 10.563], [9.46, 1.989, 11.592], [5.227, 0.574, 5.787], [6.897, 6.58, 11.998], [0.638, 4.596, 6.184], [2.113, 4.636, 12.77], [5.017, 7.252, 7.4], [0.166, 1.685, 12.627], [5.113, 9.03, 12.911], [9.304, 4.631, 8.077], [4.519, 5.859, 5.25], [5.155, 7.275, 5.773], [0.322, 10.137, 7.267], [9.122, 7.853, 12.895], [4.653, 0.05, 12.659], [6.736, 7.377, 5.389], [1.718, 3.343, 18.94], [4.384, 8.617, 5.352], [4.37, 9.854, 7.898], [0.653, 9.582, 13.043], [1.085, 7.036, 12.536], [1.233, 5.758, 13.563], [8.979, 3.137, 5.926], [2.301, 0.576, 11.662], [10.008, 3.449, 8.962], [8.849, 3.378, 14.925], [10.308, 5.364, 14.152], [3.733, 2.837, 23.23], [2.015, 6.65, 20.64], [8.976, 1.426, 22.744], [3.735, 1.464, 24.704], [1.986, 3.954, 22.927], [7.279, 7.55, 21.073], [0.234, 2.84, 23.225], [3.197, 5.44, 19.632], [5.489, 2.861, 19.953], [3.777, 7.585, 21.143], [5.482, 1.426, 22.744], [3.731, 6.724, 24.675], [0.374, 5.504, 20.258], [0.267, 7.917, 21.119], [6.541, 4.123, 16.367], [1.988, 9.211, 22.916], [5.534, 6.887, 20.416], [5.357, 0.895, 19.233], [7.234, 4.285, 24.748], [8.57, 5.074, 19.552], [3.73, 4.282, 24.75], [0.237, 8.094, 23.196], [5.482, 5.432, 24.313], [8.982, 3.952, 22.933], [1.479, 2.207, 16.301], [3.739, 9.52, 24.734], [8.986, 0.17, 24.321], [0.429, 9.322, 19.576], [5.481, 3.952, 22.938], [0.236, 4.285, 24.742], [7.236, 8.091, 23.2], [7.099, 5.0, 18.14], [0.233, 6.724, 24.668], [5.479, 6.679, 22.722], [3.647, 2.579, 21.004], [9.119, 6.728, 20.556], [5.491, 9.209, 22.919], [1.986, 6.684, 22.717], [0.028, 10.266, 17.866], [7.251, 2.599, 21.106], [7.231, 1.466, 24.705], [0.238, 9.522, 24.734], [0.236, 1.466, 24.695], [8.715, 1.252, 20.69], [3.738, 8.092, 23.197], [7.231, 6.725, 24.676], [7.86, 2.464, 16.694], [6.511, 6.924, 18.508], [5.097, 6.401, 15.375], [0.504, 5.862, 16.85], [8.978, 6.681, 22.718], [7.24, 9.521, 24.739], [9.227, 3.88, 17.287], [2.281, 0.106, 19.359], [2.009, 8.092, 19.217], [1.985, 5.432, 24.306], [9.378, 8.809, 16.203], [7.231, 2.838, 23.231], [9.292, 2.021, 18.995], [7.862, 8.022, 17.348], [8.983, 5.432, 24.308], [6.914, 2.921, 18.436], [0.079, 0.254, 20.829], [5.489, 0.17, 24.323], [1.989, 1.428, 22.742], [10.197, 3.803, 19.175], [8.986, 9.209, 22.916], [1.989, 0.17, 24.32], [0.576, 10.438, 15.501], [1.893, 1.696, 20.542], [3.225, 9.197, 18.002], [9.259, 8.083, 19.031], [4.71, 7.912, 11.768], [2.213, 7.73, 16.812], [9.903, 10.19, 16.487], [1.851, 0.915, 15.73], [4.294, 3.392, 18.367], [4.524, 8.614, 14.403], [4.542, 5.238, 11.894], [2.847, 5.228, 17.102], [8.864, 0.761, 16.302], [9.569, 5.106, 15.812], [7.707, 3.019, 13.922], [6.941, 1.992, 14.763], [5.128, 8.996, 19.485], [6.198, 10.125, 19.292], [6.976, 9.831, 18.001], [5.628, 4.69, 14.917], [5.878, 4.936, 19.975], [4.661, 8.381, 16.881], [2.842, 0.04, 16.526], [5.275, 7.894, 15.575], [1.907, 6.296, 16.436], [7.294, 10.295, 20.384], [6.742, 8.258, 15.651], [6.9, 4.269, 13.58], [2.241, 0.935, 14.202], [0.173, 2.79, 21.033]]}, "structure_after_r2SCAN": {"cell_angstrom": [10.5, 10.5, 30.0], "elements": "Si O Si Si Si O O Si O O Si O O O O O Si O Si O O O O Si O Si Si O O O O Si O O O Si Si Si O O O Si Si Si Si O Si O O O O O O Si O O Si O O O O O O O O O Si O O Si O O Hf Hf O O O O Hf O Hf O O O O O O O Hf O O O O Hf Hf O O O Hf Hf O O Hf Hf O O O Hf O O O O O O O Hf Hf O Hf O O O O O O O O Hf O Hf O Hf Hf O O Hf O Hf O Hf O Hf Hf O O O P P O O O O O Ga P O O P O Ga O O O P P O O O O O", "tags": "00010100000110000111010101100011010000111011011010101100001101001110101121222121112211121121222212212221221122112221221111221112121121122122111111111111111111111111111111", "positions_angstrom": [[4.517, 4.554, 6.241], [3.075, 4.313, 6.935], [4.161, 9.939, 6.258], [7.513, 8.021, 12.263], [8.043, 7.101, 6.324], [4.369, 0.694, 10.24], [4.951, 3.144, 5.585], [3.866, 0.668, 8.739], [1.1, 3.578, 8.601], [8.564, 9.489, 8.69], [5.426, 1.963, 6.602], [8.988, 0.597, 10.787], [8.068, 2.452, 12.448], [9.339, 2.092, 8.33], [1.422, 2.11, 6.494], [8.844, 5.83, 5.727], [1.598, 0.598, 7.075], [8.095, 5.935, 16.615], [3.716, 1.063, 11.662], [7.621, 8.767, 10.834], [9.036, 8.365, 6.386], [3.946, 3.936, 14.159], [6.899, 2.22, 7.167], [-0.046, 8.222, 12.27], [2.257, 0.732, 8.553], [5.31, 6.47, 11.281], [8.888, 9.557, 10.252], [7.51, 6.721, 7.822], [4.508, 1.939, 7.956], [8.569, 0.456, 6.433], [3.794, 2.653, 11.911], [1.167, 0.503, 12.867], [5.689, 4.797, 7.348], [1.972, 6.007, 14.791], [2.621, 10.382, 6.039], [6.006, 6.187, 8.12], [9.541, 4.578, 6.443], [8.461, 1.982, 6.948], [6.564, 9.035, 13.082], [5.631, 6.199, 9.705], [10.208, 8.704, 10.72], [9.264, 9.726, 7.222], [3.527, 4.103, 12.632], [2.774, 3.985, 18.348], [1.624, 3.633, 7.048], [9.762, 3.198, 10.558], [9.364, 1.963, 11.566], [5.227, 0.574, 5.787], [6.753, 6.599, 12.054], [0.638, 4.596, 6.184], [1.946, 4.55, 12.61], [5.017, 7.252, 7.4], [0.006, 1.613, 12.658], [4.972, 9.018, 12.85], [9.304, 4.631, 8.077], [4.519, 5.859, 5.25], [5.155, 7.275, 5.773], [0.322, 10.137, 7.267], [8.986, 7.897, 12.905], [4.447, 0.025, 12.674], [6.736, 7.377, 5.389], [1.48, 3.067, 18.859], [4.384, 8.617, 5.352], [4.37, 9.854, 7.898], [0.621, 9.5, 12.993], [0.896, 6.934, 12.488], [1.053, 5.62, 13.458], [8.979, 3.137, 5.926], [2.159, 0.63, 11.614], [10.008, 3.449, 8.962], [8.64, 3.264, 14.843], [10.139, 5.189, 14.045], [3.525, 2.529, 23.131], [1.813, 6.384, 20.521], [8.768, 1.118, 22.646], [3.527, 1.157, 24.606], [1.778, 3.647, 22.829], [7.078, 7.27, 20.975], [0.026, 2.532, 23.127], [2.936, 5.178, 19.448], [5.278, 2.605, 19.847], [3.573, 7.287, 21.037], [5.273, 1.118, 22.645], [3.523, 6.416, 24.577], [0.156, 5.236, 20.183], [0.065, 7.646, 21.013], [6.302, 3.948, 16.279], [1.78, 8.904, 22.817], [5.336, 6.629, 20.313], [5.181, 0.632, 19.117], [7.025, 3.977, 24.65], [8.347, 4.808, 19.487], [3.522, 3.974, 24.652], [0.028, 7.787, 23.098], [5.273, 5.125, 24.215], [8.774, 3.644, 22.835], [1.351, 2.086, 16.291], [3.531, 9.213, 24.636], [8.778, -0.138, 24.223], [0.217, 9.054, 19.467], [5.273, 3.645, 22.84], [0.027, 3.977, 24.644], [7.028, 7.783, 23.102], [6.899, 4.782, 18.05], [0.024, 6.417, 24.569], [5.271, 6.372, 22.623], [3.442, 2.302, 20.915], [8.92, 6.461, 20.466], [5.282, 8.901, 22.82], [1.777, 6.376, 22.619], [-0.179, 10.065, 17.783], [7.036, 2.318, 20.998], [7.022, 1.159, 24.607], [0.029, 9.214, 24.636], [0.027, 1.158, 24.597], [8.506, 0.981, 20.598], [3.529, 7.784, 23.099], [7.022, 6.417, 24.578], [7.633, 2.283, 16.573], [6.323, 6.708, 18.394], [4.846, 6.289, 15.419], [0.341, 5.694, 16.734], [8.769, 6.373, 22.62], [7.032, 9.214, 24.641], [9.022, 3.66, 17.206], [2.091, -0.143, 19.285], [1.812, 7.859, 19.127], [1.777, 5.125, 24.208], [9.208, 8.634, 16.094], [7.022, 2.531, 23.133], [9.049, 1.769, 18.909], [7.705, 7.79, 17.246], [8.775, 5.125, 24.21], [6.693, 2.699, 18.317], [-0.138, -0.024, 20.72], [5.28, -0.137, 24.224], [1.781, 1.12, 22.644], [9.969, 3.538, 19.104], [8.778, 8.902, 22.818], [1.781, -0.137, 24.222], [0.322, 10.398, 15.416], [1.683, 1.431, 20.456], [3.057, 8.991, 17.949], [9.066, 7.814, 18.922], [4.604, 7.934, 11.663], [2.221, 7.398, 16.775], [9.684, 10.029, 16.408], [1.654, 0.783, 15.707], [4.049, 3.064, 18.277], [4.383, 8.459, 14.285], [4.397, 5.262, 11.846], [2.632, 4.853, 16.923], [8.589, 0.55, 16.248], [9.412, 4.903, 15.721], [7.51, 2.94, 13.817], [6.763, 1.859, 14.591], [4.921, 8.747, 19.414], [6.012, 9.86, 19.21], [6.811, 9.559, 17.938], [5.421, 4.615, 14.859], [5.641, 4.687, 19.838], [4.554, 8.415, 16.758], [2.575, -0.172, 16.481], [5.115, 7.783, 15.494], [1.779, 6.024, 16.33], [7.083, 10.013, 20.323], [6.605, 8.045, 15.512], [6.691, 4.187, 13.512], [2.091, 0.847, 14.194], [-0.054, 2.503, 20.946]]}, "run_times": ["melt and quench of 2 cells with the learned potential PET-MAD, 64 runs (170 atoms): 2,056 to 5,456 s each on 4 vCPUs (AMD EPYC, Intel Xeon).", "r²SCAN relaxation, 127 runs (170 atoms): 117 to 1,226 s each on 16 vCPUs (AMD EPYC, Intel Xeon).", "HSE06 single point, 4 runs (170 atoms): 515 to 1,251 s each on 16 vCPUs (AMD EPYC, Intel Xeon)."]}